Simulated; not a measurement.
{"material": "amorphous Si₆₁Al₂₇B₁₂ oxynitride with 14% N", "nominal_atomic_percent": {"Al": 10.05, "B": 4.47, "N": 8.79, "O": 53.99, "Si": 22.7}, "how_its_cells_were_made": "The learned potential PET-MAD-S 1.6 cooled 6 melts of about 100 atoms (starting temperature 4300 to 4500 K) at 120 K/ps, with its pressure corrected to DFT's, to 45% of their starting temperature, and then to 300 K in a few ps. VASP, in r²SCAN+rVV10 without spin, then relaxed each glass's atoms and volume at 0 K. Springs kept the hot anions from pairing. So fast a quench leaves more disorder than a real glass has, and the composition may really crystallise or unmix.", "cell": "Number 2 of 6. One cell's values scatter about the glass's.", "atoms_in_the_cell": {"Al": 11, "B": 4, "N": 9, "O": 55, "Si": 23}, "structure": {"method": "A learned potential's quench, last relaxed in r²SCAN+rVV10 by our DFT code.", "cubic_cell_side_angstrom": 10.941, "positions_angstrom": {"Al": [[2.9, 6.68, 4.8], [10.13, 6.3, 5.9], [8.31, 8.33, 4.39], [10.82, 3.68, 7.9], [2.21, 8.66, 8.95], [6.05, 6.79, 5.07], [10.68, 7.18, 1.78], [4.29, 3.64, 9.24], [7.07, 10.92, 4.74], [4.83, 9.52, 8.87], [6.94, 8.78, 10.39]], "B": [[7.93, 4.6, 4.82], [2.59, 1.57, 2.87], [10.03, 6.72, 10.67], [10.53, 4.48, 4.55]], "N": [[10.67, 5.81, 0.57], [4.02, 5.48, 9.06], [9.29, 4.97, 4.95], [3.54, 2.06, 8.58], [2.92, 2.88, 2.34], [2.16, 4.58, 0.02], [6.52, 8.63, 8.66], [3.09, 5.81, 6.41], [5.22, 10.2, 4.78]], "O": [[8.2, 6.84, 7.42], [10.26, 5.49, 7.57], [9.87, 2.61, 6.92], [7.62, 3.4, 4.18], [0.78, 9.19, 8.17], [9.03, 6.53, 9.77], [5.4, 0.09, 8.2], [7.01, 8.22, 5.77], [1.61, 0.76, 2.38], [0.34, 3.08, 1.07], [7.31, 3.36, 10.54], [2.03, 7.22, 9.95], [7.97, 4.43, 8.35], [4.83, 8.76, 2.33], [6.93, 7.22, 3.51], [0.64, 5.16, 5.34], [2.41, 1.68, 10.89], [0.34, 10.09, 4.03], [8.12, 1.72, 8.54], [4.71, 1.63, 6.17], [4.47, 7.55, 4.61], [8.07, 9.92, 3.82], [5.55, 6.72, 6.98], [7.28, 5.29, 1.56], [1.59, 7.78, 5.18], [9.74, 7.76, 5.13], [3.72, 8.12, 8.1], [10.65, 3.88, 9.61], [1.52, 3.76, 7.43], [4.44, 3.39, 0.02], [5.12, 9.13, 10.7], [2.83, 9.41, 3.72], [10.11, 1.38, 2.92], [8.17, 9.64, 0.22], [6.36, 2.87, 1.94], [10.93, 3.74, 3.51], [0.97, 7.88, 2.68], [5.83, 2.9, 8.36], [2.6, 3.5, 5.0], [3.3, 1.14, 3.97], [7.83, 0.9, 6.02], [10.29, 10.49, 9.93], [3.06, 10.27, 9.38], [10.32, 8.07, 0.14], [10.5, 10.16, 1.54], [6.9, 5.32, 5.29], [9.85, 0.01, 7.4], [6.6, 7.57, 0.86], [4.94, 3.84, 3.91], [8.89, 3.34, 1.7], [1.1, 0.88, 8.66], [2.97, 5.55, 3.46], [6.02, 1.41, 4.0], [4.0, 6.76, 0.61], [9.0, 7.33, 2.28]], "Si": [[4.88, 1.52, 7.77], [6.22, 2.97, 3.53], [4.63, 0.83, 4.78], [0.05, 10.59, 8.47], [9.76, 9.66, 0.22], [8.92, 1.32, 7.13], [1.33, 8.79, 3.96], [7.46, 3.72, 1.15], [4.38, 9.06, 3.88], [4.03, 6.47, 7.67], [6.86, 7.74, 7.34], [2.54, 0.99, 9.41], [3.02, 6.0, 10.39], [0.16, 0.11, 2.74], [2.04, 4.5, 6.14], [0.44, 4.35, 0.03], [4.94, 8.01, 0.94], [7.5, 6.79, 2.06], [10.28, 2.86, 2.31], [7.38, 3.06, 8.97], [3.33, 3.99, 3.61], [2.96, 3.11, 0.62], [8.86, 5.75, 8.37]]}}, "density": {"method": "The volume that VASP's r²SCAN+rVV10 gave after the learned potential's quench.", "known_error": "It was 4% from the measured density (root mean square) in 45 oxide glasses and dense films.", "g_per_cm3": 2.53}, "thermal_conductivity": {"method": "Calculated by the harmonic theory of Allen and Feldman, in r²SCAN+rVV10 without spin, by our plane-wave PAW DFT code. That relaxed the cell's atoms again at its volume, to 0.003 eV/Å, and found its force constants by perturbation theory, at 500 eV and Γ. They were interpolated to 4×4×4 wavevectors, with the long-ranged forces of the Born charges. A mode's diffusivity sums its couplings to the others by the heat flux, and we gave that sum's delta function a Gaussian's standard deviation of 1.5 meV, which is four spacings of the lower half of the modes. The modes have Bose–Einstein statistics, and the structure is frozen at every temperature. Anharmonicity, the long free paths of sound waves, any electrons' heat and a film's interfaces are left out.", "known_error": "It usually reads low, and it failed its check on films. For about 55 bulk oxide glasses at room temperature, it gave a median 0.8 of the measured value, and 0.65 to 1.1 for eight in ten. About a quarter of those were measured as diffusivities, which we multiplied by our own heat capacities. For 19 oxide and nitride films the median was 0.8 too, but that range was 0.5 to 1.6, and it predicted the changes between one laboratory's films no better than assuming none. In–Zn and In–Ga–Zn oxides read 0.45 to 0.75, and no oxide of Hf or Zr could be checked. Other temperatures are nearly unchecked, and the cold values can be much lower still, as Si₃N₄'s was at 100 K.", "at_300_k_w_per_m_k": 1.01, "along_x_y_and_z_at_300_k_w_per_m_k": [0.999, 1.05, 0.991], "by_temperature_w_per_m_k": {"100 K": 0.463, "150 K": 0.67, "200 K": 0.82, "250 K": 0.93, "300 K": 1.01, "400 K": 1.12, "500 K": 1.19, "600 K": 1.24}}, "dielectric_response": {"method": "Perturbation theory in r²SCAN+rVV10 by our DFT code, on a shifted 2×2×2 mesh, with the ions' part from the harmonic modes at Γ. One soft mode can dominate that part in a cell.", "known_error": "These weren't themselves checked against measurements. In 356 oxide cells both constants were a median 2% above those of a method in VASP, whose static constant erred by about 25% against measured oxides. That one was 1.6 to 1.8 times too high for five of nine films with much La or Zr, and only 0.4 to 0.6 of the four highest measured constants, those of Nb₂O₅, SrTa₂O₆, LaLuO₃ and a bismuth borate.", "electronic_dielectric_constant": 2.55, "static_dielectric_constant": 5.39, "mean_born_charges_e": {"Al": 2.68, "B": 2.16, "N": -2.02, "O": -1.73, "Si": 3.26}}, "run_times": ["r²SCAN+rVV10 relaxation, perturbation theory with a field and Allen–Feldman sums in our DFT code (102 atoms): 446 s on 16 vCPUs (AMD EPYC)."]}